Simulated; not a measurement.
{"formula": "Zn2SnO4", "space_group": "P4_122", "property": "point defect", "of": {"defect": "Zn on Sn's site"}, "method": {"name": "HSE06 supercell at one k-point, with the atoms relaxed from where r²SCAN left them after a search in PBEsol, and corrected for its size, with r²SCAN's changes of energy in a larger supercell of 280 atoms", "program": "VASP 6.6.1, with our DFT code for the band gap and the permittivities, and pydefect 0.10.1 for the correction", "known_error": "This sort of defect wasn't checked systematically, but donors' levels deeper than 0.1 eV were 0.3 eV from measured ones on average, and anion vacancies' 0.5 eV; those tests had no larger supercell and no relaxation in the hybrid."}, "notes": ["Only the nearest neighbours are listed, so longer bonds may be left out.", "The remaining notes are on the crystal's structure and ground state.", "The gap of an oxide of Zn, Cd, In or tetravalent Sn in r²SCAN is often half the real one."], "caution": "Some of these results are doubtful; see the notes after them.", "values": {"host_band_gap_eV": 3.32, "stable_charges": null, "transition_levels": [{"charges": "+1/-1", "above_valence_band_eV": null, "below_conduction_band_eV": null}, {"charges": "-1/-2", "above_valence_band_eV": 1.49, "below_conduction_band_eV": 1.83}], "capture_of_a_carrier": {"charge_before": -1, "captures": "electron", "zero_phonon_line_eV": 1.83, "relaxation_energy_eV": 0.71, "mean_phonon_energy_meV": 55, "huang_rhys_factor": 13.0, "classical_barrier_to_nonradiative_capture_eV": 0.44, "emission_peak_if_radiative_eV": 1.12, "emission_width_at_300_K_eV": 0.53}}, "structure": {"cell": {"a": 6.133, "c": 8.615}, "sites": [["Zn", "4a", 0, 0.2249, 0], ["Zn", "4c", 0.2538, 0.2538, 0.375], ["Sn", "4b", 0.5, 0.234, 0], ["O", "8d", 0.0102, 0.2554, 0.7561], ["O", "8d", 0.2574, 0.4776, 0.9901]], "relaxed_in": "r²SCAN", "starting_structure": "a calculated one from the Alexandria database"}, "ground_state": {"method": "r²SCAN", "program": "our DFT code", "energy_above_hull_meV_per_atom": 8, "magnetic_order": "none"}, "notes_on_the_results": {"notes": ["Charges from +2 to −2 were calculated, in a supercell of 112 atoms whose images lie 12.2 Å apart. There, at one mean-value k-point, away from Γ, VASP relaxed 35 defect structures with PBEsol, and then, with r²SCAN, the best at each charge that the defect held. A relaxation stops, often at its first step in the second functional, once it is predicted to gain under 4 meV more in the first or 8 meV in the second, and that gain is counted. One that runs out of steps may have up to 50 meV left. The size correction (after Kumagai and Oba) uses a static permittivity of 11.0.", "VASP then relaxed the perfect cell and six of the defect's structures in HSE06, on the same lattice. The perfect cell's atoms moved by up to 0.02 Å, which gained 0.13 eV, and the defect's structures were given the same moves beforehand. The valence-band top is the perfect cell's highest level, moved by r²SCAN's step from its k-point to the true top. The gap of 3.32 eV is HSE06's by our DFT code on r²SCAN's structure, plus the 0.06 eV by which relaxing widened it at the cell's k-point. These values leave out spin–orbit coupling, which hardly changes the ground state's gap.", "The study in r²SCAN has these doubts. At a charge of +1, but for the move of the valence-band top to HSE06's, holes are bound hardly more deeply than in the perfect crystal, if at all, and may lie on the host. So that charge isn't counted. Whether a charge more positive than 0 is stable isn't known, since that turns on an energy that this method can't give. The hybrid started only from its structures, so a level beside a charge of +1 isn't settled here either.", "At a charge of 0 it was run only without spin, between two states that have spin. So a lower state there may have been missed, and the level that skips it isn't settled.", "With r²SCAN, VASP also relaxed the states that are stable or nearly so in a larger supercell, of 280 atoms whose images lie 16.2 Å apart, and corrected them likewise. That changed their energies by −0.05 eV at +2, −0.02 eV at +1, +0.04 eV at 0, +0.02 eV at −1 and −0.04 eV at −2. HSE06 wasn't run in that cell, and its energies at those charges are given the same changes.", "As the Fermi level rises through the gap, the defect's charge seems to go from +1 to −1, then −2. (+1/−1) isn't settled, and came out 1.29 eV above the valence-band top and 2.02 eV below the conduction-band bottom. It takes more than one electron at once (negative U), and there the charge 0 lies 1.08 eV higher. (−1/−2) lies 1.49 eV above the valence-band top and 1.83 eV below the conduction-band bottom.", "Counting from the valence-band top, the study from r²SCAN's energies, in HSE06's gap of 3.26 eV on r²SCAN's structure, has (+1/0) at 0.81 eV; (0/−1) at 1.12 eV; (−1/−2) at 1.95 eV. Not all of that study's levels are settled.", "At a charge of −2, it has 6 O at 2.04 to 2.22 Å, where Sn had 6 O at 2.02 to 2.10 Å. At a charge of −1, with one unpaired electron and 70% of the atoms' spin on two O, it has 6 O at 2.04 to 2.13 Å, where Sn had 6 O at 2.02 to 2.10 Å. At a charge of +1, with one unpaired electron and 92% of the atoms' spin on two O, it has 6 O at 1.97 to 2.28 Å, where Sn had 6 O at 2.02 to 2.10 Å, and lies 0.4 Å off the site, and 2 O atoms have moved 0.9 Å off their sites.", "At a charge of +2 it can rearrange, but the best such structure that was found misses being stable by 0.07 eV where it comes nearest: it has 4 O at 1.86 to 2.01 Å, where Sn had 6 O at 2.02 to 2.10 Å (of which 2 O are now 2.64 to 2.73 Å away), and lies 0.9 Å off the site, and one O atom has moved 1.7 Å off its site.", "The defect's own relaxation in HSE06 gained 1.58 eV at +2, 0.59 eV at +1, 0.05 eV at 0, 0.05 eV at −1 and 0.02 eV at −2.", "At a charge of −1 the defect can capture an electron from the conduction-band bottom, which frees 1.83 eV. The atoms then move, by 1.7 amu^½ Å in mass-weighted distance, and give 0.71 eV to phonons, so the emission peaks at 1.12 eV. Of that relaxation, 0.27 eV is the correction for the cell's size, mostly for the ions' polarisation beyond it. The motion and its forces are only those within the cell. By the forces that set off that motion, the phonons' mean energy is 55 meV, and so the Huang–Rhys factor is 13. That makes the band 0.47 eV wide at half its height in the cold, and 0.53 eV at 300 K. The two states' parabolas cross 0.44 eV up, which is the classical barrier to capture without light. Any error in HSE06's gap passes into these energies. Stiff modes rule the phonons' mean energy, so the Huang–Rhys factor is a lower bound. In our one test, HSE06 put the emission of C in GaN 0.6 eV too low.", "HSE06 often makes so wide a gap too narrow, by a few tenths of an eV or, in the widest, by over 2 eV, so levels may lie further from one edge or both than is given, and one just inside the true gap may be missed."]}, "run_times": {"this_property": ["Our DFT code, HSE06 single point with band energies (28 atoms, 32 k-points, bands at 2 k-points): 2.3 min on 16 vCPUs (AMD EPYC).", "Our DFT code, r²SCAN single point with band energies (28 atoms, 64 k-points, bands at 4 k-points): 20 s on 4 vCPUs (AMD EPYC).", "Our DFT code, r²SCAN DFPT Γ-point phonons, permittivity and Born charges with their ground state (28 atoms, 54 k-points, further k-points of its own for the field's response): 2.7 min on 16 vCPUs (AMD EPYC).", "pydefect, finite-size charge corrections, 45 runs: 2 to 5 s each on 4 vCPUs, summing to 2.0 min.", "Its runs, timed or not, include those on the perfect crystal, and the semilocal search for the defect's structures."]}}